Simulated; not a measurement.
{"formula": "LiSH·H2O", "space_group": "C2/m", "property": "band gap under pressure", "method": {"name": "r²SCAN+rVV10, from cells of slightly less and more volume with the shape and atoms relaxed, at 0 K", "program": "dft", "known_error": "In our tests of r²SCAN on nine mostly stiff crystals without moments, the gap's dE/d ln V was on average 1.0 eV from the measured one and its dE/dP 7 meV per GPa, though a soft crystal's error per GPa can be many times that."}, "notes": ["Its molecules, chains or layers are only weakly bound to one another, so the modulus, and any slope per GPa, is rough.", "The remaining notes are on the crystal's structure and ground state.", "The gap in r²SCAN+rVV10 is typically 20 to 30% too narrow, by our tests."], "structure": {"cell": {"a": 8.798, "b": 9.011, "c": 3.584, "beta": 105.17}, "sites": [["Li", "4g", 0, 0.1658, 0], ["O", "4h", 0, 0.2701, 0.5], ["H", "4i", 0.2757, 0, 0.8305], ["H", "8j", 0.0912, 0.3382, 0.584], ["S", "4i", 0.2306, 0, 0.1617]], "relaxed_in": "r²SCAN+rVV10", "starting_structure": "a calculated one, made by putting other elements into a structure from the Materials Project or the Crystallography Open Database and relaxing it with the learned potential PET-OMat"}, "values": {"gap_slope_with_pressure_meV_per_GPa": 144, "gap_slope_with_log_volume_eV": -3.07, "least_direct_gap_slope_with_log_volume_eV": -2.34, "hydrostatic_bulk_modulus_GPa": 21.4}, "ground_state": {"method": "r²SCAN+rVV10", "program": "dft", "energy_above_hull_meV_per_atom": 0, "band_gap_eV": 4.7, "magnetic_order": "none"}, "notes_on_the_results": {"notes": ["With 2% less and more volume (steps of 0.02 in ln V), and the shape and atoms relaxed, the pressure changes by +0.44 and −0.41 GPa, which is a bulk modulus of 21.4 GPa. Each 1% of volume changes a by 0.59%, b by 0.29% and c by 0.29%, and the angles too.", "The r²SCAN+rVV10 gap changes by +62 meV when squeezed and by −61 meV when stretched, so dE/d ln V is −3.07 eV and dE/dP is 143.6 meV per GPa.", "The least direct gap changes by +47 meV when squeezed and by −46 meV when stretched, so its dE/d ln V is −2.34 eV and its dE/dP is 109.1 meV per GPa."]}, "run_times": {"this_property": ["r²SCAN+rVV10 relaxation in a fixed cell, 9 runs (12 atoms, 288 k-points): from 7 s (1 step) to 15 s (4 steps) on 16 vCPUs (Intel Xeon), summing to 91 s.", "r²SCAN+rVV10 single point with band energies, 2 runs (12 atoms, 81 k-points, bands at 64 k-points): 9 s each on 4 vCPUs (Intel Xeon).", "r²SCAN+rVV10 single point with band energies (12 atoms, 81 k-points, bands at 64 k-points): 6 s on 16 vCPUs (Intel Xeon).", "Together these used 27 vCPU-minutes."]}}